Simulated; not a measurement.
{"formula": "Y2CuAu3Ga4", "space_group": "P-4m2", "property": "plasma frequency and Fermi velocity", "method": {"name": "r²SCAN", "program": "The DFT code and BoltzTraP2 26.3.1", "known_error": "In our tests on 28 metals, its plasma frequencies missed the measured ones by 13% in the median and were mostly too high, most of all in the magnets Fe and FeSn, at 1.7 and 2.6 times the measured."}, "notes": ["BoltzTraP2 interpolated the bands from 693 irreducible k-points. The sums over the Fermi surface are at 300 K, without spin–orbit coupling. The plasma frequency is Drude's, unscreened. All electrons are taken to have one mean free path λ, which isn't calculated. Correlations that make electrons heavier are left out."], "values": {"plasma_frequency_eV": 5.56, "rms_fermi_velocity_1e5_m_per_s": 7.3, "resistivity_times_mean_free_path_1e-16_ohm_m2": 12.3, "lowest_plasma_frequency_eV": 5.12, "highest_plasma_frequency_eV": 5.77, "resistivity_times_mean_free_path_along_best_axis_1e-16_ohm_m2": 11.1, "resistivity_times_mean_free_path_along_worst_axis_1e-16_ohm_m2": 15.7}, "structure": {"cell": {"a": 4.205, "c": 10.715}, "sites": [["Y", "2g", 0, 0.5, 0.2408], ["Cu", "1a", 0, 0, 0], ["Au", "1b", 0.5, 0.5, 0], ["Au", "2g", 0, 0.5, 0.6403], ["Ga", "1c", 0.5, 0.5, 0.5], ["Ga", "1d", 0, 0, 0.5], ["Ga", "2g", 0, 0.5, 0.8716]], "relaxed_in": "r²SCAN", "starting_structure": "a calculated one from the Alexandria database"}, "ground_state": {"method": "r²SCAN", "program": "dft", "energy_above_hull_meV_per_atom": 11, "magnetic_order": "none"}, "notes_on_the_results": {"notes": ["The plasma frequency is 5.77 eV in the ab plane and 5.12 along c, with a root mean square of 5.56. On their own k-mesh, these sums have 0.42 states per eV and atom at the Fermi level.", "The resistivity times λ is 11.1 × 10⁻¹⁶ Ω m² in the ab plane and 15.7 along c, with a harmonic mean of 12.3."]}, "run_times": {"this_property": ["r²SCAN single point with band energies (10 atoms, 256 k-points, bands at 50 k-points): 29 s on 4 vCPUs (AMD EPYC).", "r²SCAN single point with band energies, 6 runs (10 atoms, 256 k-points): from 11 s (bands at 115 k-points) to 37 s (bands at 693 k-points) on 16 vCPUs (AMD EPYC), summing to 2.8 min.", "BoltzTraP2, band interpolation and Boltzmann transport, 4 runs (10 atoms, 6 bands): from 6 s (276 irreducible k-points) to 10 s (693 irreducible k-points) on 4 vCPUs (AMD EPYC), summing to 31 s.", "Together these used 49 vCPU-minutes."]}}